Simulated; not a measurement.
{"formula": "Sc5Ni4Rh", "space_group": "P4/mmm", "property": "Bader charges", "method": {"name": "r²SCAN, with Bader's analysis of the density", "program": "our DFT code", "known_error": "In our tests on over 100 crystals, our DFT code's and VASP's mean charges of an element differed by 0.01 e in the median, and by about 0.3 e at most, in perchlorates, where our DFT code's match a calculation with all the electrons."}, "notes": ["A Bader charge is not an oxidation state: in a salt it's usually smaller, and in an alloy it also counts how the atoms share the space.", "Our own script averages the atoms' charges, and gives any maximum of the density on a bond between two like atoms of a non-metal or metalloid to those atoms.", "Electrons between the atoms, as in an electride, count as an atom's unless the density has a maximum there."], "structure": {"cell": {"a": 3.157, "c": 15.833}, "sites": [["Sc", "1a", 0, 0, 0], ["Sc", "2g", 0, 0, 0.1983], ["Sc", "2g", 0, 0, 0.3966], ["Ni", "2h", 0.5, 0.5, 0.0994], ["Ni", "2h", 0.5, 0.5, 0.2976], ["Rh", "1d", 0.5, 0.5, 0.5]], "relaxed_in": "r²SCAN", "starting_structure": "a calculated one from the Alexandria database"}, "values": {"mean_charges_e": {"Sc": 1.5, "Ni": -1.47, "Rh": -1.63}, "mean_basin_volumes_Å3": {"Sc": 10.7, "Ni": 20.3, "Rh": 23.1}}, "ground_state": {"method": "r²SCAN", "program": "our DFT code", "energy_above_hull_meV_per_atom": 3, "magnetic_order": "none"}, "run_times": {"this_property": ["Our DFT code, r²SCAN single point with Bader charges (10 atoms, 576 k-points): 25 s on 4 vCPUs (AMD EPYC)."]}}